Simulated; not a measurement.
{"material": "amorphous SiO₂/largely crystalline HfO₂ with an oxide layer of Na", "family": "dipole layers between amorphous silica and largely crystalline hafnia", "design": {"dopant": "Na", "codopant": null, "share": 50}, "added_cations_1e14_per_cm2": {"Na": 7.26}, "method": "Learned potentials made this structure. NEP89 quenched the two films, and PET-MAD relaxed them, and then, with every mass set to 25 u, melted the middle of the stack at 5000 K, held it at 3200 K for 4.5 ps, cooled it to 1400 K in 9 ps and then to 100 K, and relaxed it. r²SCAN at 500 eV (PAW, Γ point, dipole correction) then relaxed it for up to 12 steps, towards 0.12 eV/Å. Atoms tagged 0 stayed where the potentials put them, and those tagged 2 moved as one body. The undoped stacks' and crystalline oxides' values were calculated beforehand in the DFT code, with the same PAW files. A threshold shift is the vacuum step of a blank, which is the same stack with a layer of HfO₂, less this stack's.", "check_against_measurements": "This method missed its check: for six elements, differences between mean shifts were 0.32 V off, where 0.25 was allowed and predicting no change gives 0.44. That supports a large change's direction, and not its size. The other quantities are unchecked. No measured shift was compared for Na.", "limits": "There is no silicon channel, gate metal or fixed charge, and the layer was put at the interface by hand. The potentials have no explicit long-range electrostatics. PET-MAD's energies favour large dipoles more than r²SCAN's do, so it probably exaggerates differences between layers. The slab's free faces can set its gap. The melt's height is fixed by an assumed volume for each oxide, which the added thickness mostly repeats.", "note": "This is one small glass. Its step scatters from glass to glass by 0.6 to 1.2 V, depending on the layer, so only the mean of many is a prediction. A state's shares are as the DFT code divides it among the atoms, and another division would give other shares.", "zero_of_the_shifts": "The blank only adds HfO₂ to HfO₂, which should shift nothing, yet its vacuum step lies 0.26 ± 0.05 V from that of the stack with no layer, for an unknown cause. So the zero of these shifts is unsure by about that much, and those from the blank were mostly more negative than the measured ones.", "threshold_shift_of_all_cells_V": {"mean": -1.595, "standard_error": 0.097, "cells": 127, "mean_from_the_stack_with_no_layer": -1.33}, "r2SCAN": {"vacuum_step_hafnia_less_silica_eV": 0.737, "slab_gap_eV": 3.326, "highest_filled_state_shares": {"O": 0.94, "Si": 0.01, "Hf": 0.02, "Na": 0.03}, "lowest_empty_state_shares": {"O": 0.59, "Si": 0.39, "Hf": 0.0, "Na": 0.01}, "threshold_shift_V": -2.356, "largest_force_left_eV_per_angstrom": 0.474, "dopants": {"Na": {"effective_coordination_number": 4.14, "oxygen_bond_angstrom": 2.383, "share_of_its_oxygens_on_Si": 0.71, "share_of_its_oxygens_on_Hf": 0.48}}, "Si_O_Si_bridges": 42, "oxygens_on_one_Si": 12, "O_O_bonds": 0}, "structure_from_the_learned_potentials": {"cell_angstrom": [10.5, 10.5, 28.0], "elements": "O O O O O O Si Si O Si Si O Si Si O O O Si O O O O O Si O Si O O O O O O Si O O Si Si Si O Si O O O O Si O O O Si O O Si Si Si O Si O O O Si O Si O O O Si O O O Si O O O Hf O Hf O O Hf O O O O O Hf Hf O O O O O O Hf O Hf O O O O Hf O O O O O O Hf Hf Hf Hf O O Hf O O O Hf Hf O O O Hf O O O Hf Hf Hf O Hf O O O Hf Hf O O Hf O O O O O Hf Na Na O Na Na O Na Na Na O O Na", "tags": "010010110101110000001111100001100101110110010101000011100010001111111111211221122212122212112112111122211112121122222122212122222121121112112111111111111111", "positions_angstrom": [[6.141, 8.973, 7.421], [7.73, 4.48, 13.324], [9.391, 1.949, 9.181], [10.166, 5.298, 6.375], [1.032, 7.823, 9.987], [6.963, 2.756, 8.534], [8.331, 3.201, 9.298], [1.656, 10.014, 13.116], [1.742, 6.793, 5.603], [5.146, 8.768, 10.425], [8.683, 5.002, 6.981], [8.99, 0.602, 11.277], [7.518, 4.801, 11.747], [4.366, 5.601, 15.446], [5.403, 3.307, 6.576], [3.148, 7.397, 7.78], [1.824, 9.548, 8.104], [3.17, 6.574, 6.375], [3.683, 3.306, 8.554], [4.172, 9.455, 9.171], [6.786, 8.506, 10.767], [9.095, 2.355, 13.352], [9.453, 8.349, 11.415], [3.224, 3.214, 10.121], [4.681, 7.184, 10.393], [0.199, 6.823, 6.126], [8.494, 9.266, 6.697], [4.538, 7.1, 5.647], [6.724, 8.22, 5.126], [4.105, 1.976, 10.786], [9.761, 4.109, 15.218], [7.877, 6.436, 6.76], [0.592, 8.653, 8.691], [1.689, 2.985, 10.315], [10.077, 9.801, 9.175], [9.017, 0.418, 9.689], [0.439, 7.611, 11.527], [8.112, 9.147, 14.519], [7.638, 0.006, 8.936], [7.952, 7.83, 11.732], [4.787, 8.255, 17.27], [3.407, 5.007, 6.627], [8.854, 4.558, 8.555], [0.598, 6.124, 11.99], [5.357, 8.448, 6.064], [6.026, 4.93, 11.129], [4.016, 9.436, 6.406], [4.498, 1.239, 13.377], [8.147, 7.855, 5.915], [7.968, 3.675, 6.296], [6.979, 1.038, 6.588], [7.304, 10.127, 7.409], [4.025, 0.806, 11.959], [4.957, 5.601, 10.099], [0.288, 0.411, 13.257], [4.506, 4.257, 7.543], [0.11, 7.644, 7.528], [5.345, 5.358, 8.456], [9.54, 8.85, 15.25], [3.329, 9.028, 7.855], [9.567, 7.525, 5.147], [6.842, 2.643, 6.924], [8.249, 3.631, 10.852], [6.777, 9.146, 15.421], [4.799, 9.855, 11.565], [9.285, 0.838, 12.876], [3.633, 4.773, 10.594], [3.886, 6.746, 14.461], [8.114, 6.249, 11.404], [8.521, 3.446, 14.414], [1.296, 8.534, 12.554], [2.441, 0.304, 11.904], [10.094, 3.547, 22.872], [3.056, 9.341, 17.624], [8.256, 7.929, 17.245], [10.092, 10.238, 21.347], [4.843, 9.119, 21.059], [6.443, 5.249, 18.976], [4.778, 6.774, 18.773], [4.842, 6.397, 20.86], [4.843, 3.868, 21.05], [6.59, 3.548, 22.87], [4.125, 5.824, 17.094], [8.342, 9.123, 21.054], [4.895, 1.527, 18.678], [6.592, 4.986, 21.34], [10.095, 6.354, 22.812], [10.09, 1.104, 22.824], [8.386, 10.496, 17.238], [1.342, 9.118, 21.055], [10.133, 5.237, 19.163], [3.052, 5.244, 19.226], [1.342, 7.645, 22.444], [3.038, 0.026, 19.229], [3.012, 4.047, 17.469], [8.343, 3.872, 21.058], [2.426, 9.848, 14.485], [1.317, 5.398, 17.169], [8.408, 5.158, 17.24], [6.594, 9.218, 17.483], [4.85, 1.146, 20.863], [8.342, 6.4, 20.857], [3.089, 8.794, 22.874], [3.039, 7.86, 19.077], [10.084, 7.774, 18.876], [1.406, 8.108, 17.124], [6.639, 4.069, 17.174], [1.342, 2.398, 22.448], [8.314, 6.588, 18.742], [4.842, 7.647, 22.447], [3.441, 4.239, 15.329], [8.167, 0.007, 13.652], [10.095, 4.984, 21.341], [3.093, 6.351, 22.816], [1.347, 6.395, 20.858], [10.091, 8.795, 22.871], [3.092, 10.232, 21.346], [10.043, 9.148, 17.313], [6.592, 6.354, 22.815], [6.593, 8.796, 22.872], [8.344, 1.152, 20.863], [1.29, 1.43, 18.671], [1.344, 3.865, 21.054], [1.337, 0.106, 17.185], [3.094, 3.545, 22.871], [3.093, 4.984, 21.341], [8.342, 7.65, 22.442], [4.844, 2.4, 22.445], [3.095, 1.103, 22.815], [8.385, 1.207, 18.788], [1.338, 1.145, 20.866], [4.716, 0.237, 17.203], [5.963, 5.222, 15.571], [6.593, 10.238, 21.348], [10.257, 4.152, 17.229], [10.144, 10.497, 19.194], [6.568, 7.78, 19.021], [8.343, 2.4, 22.449], [4.838, 3.094, 17.257], [1.4, 2.834, 17.03], [6.597, 1.105, 22.823], [3.062, 2.503, 18.909], [6.561, 0.024, 19.188], [1.332, 6.696, 18.741], [1.712, 7.623, 14.883], [5.22, 2.614, 14.82], [9.895, 2.524, 18.46], [1.586, 0.852, 9.834], [4.708, 9.216, 14.334], [6.866, 2.492, 18.509], [2.036, 1.468, 15.262], [0.255, 4.604, 10.478], [2.695, 5.506, 12.799], [7.468, 2.982, 15.561], [7.732, 7.981, 13.346], [7.932, 6.374, 15.154]]}, "structure_after_r2SCAN": {"cell_angstrom": [10.5, 10.5, 28.0], "elements": "O O O O O O Si Si O Si Si O Si Si O O O Si O O O O O Si O Si O O O O O O Si O O Si Si Si O Si O O O O Si O O O Si O O Si Si Si O Si O O O Si O Si O O O Si O O O Si O O O Hf O Hf O O Hf O O O O O Hf Hf O O O O O O Hf O Hf O O O O Hf O O O O O O Hf Hf Hf Hf O O Hf O O O Hf Hf O O O Hf O O O Hf Hf Hf O Hf O O O Hf Hf O O Hf O O O O O Hf Na Na O Na Na O Na Na Na O O Na", "tags": "010010110101110000001111100001100101110110010101000011100010001111111111211221122212122212112112111122211112121122222122212122222121121112112111111111111111", "positions_angstrom": [[6.141, 8.973, 7.421], [7.398, 4.538, 13.146], [9.391, 1.949, 9.181], [10.166, 5.298, 6.375], [0.935, 7.822, 10.027], [6.963, 2.756, 8.534], [8.334, 3.187, 9.295], [1.27, 9.946, 13.263], [1.742, 6.793, 5.603], [4.95, 8.752, 10.456], [8.683, 5.002, 6.981], [9.095, 0.648, 11.239], [7.308, 4.8, 11.58], [3.744, 5.437, 14.918], [5.403, 3.307, 6.576], [3.148, 7.397, 7.78], [1.824, 9.548, 8.104], [3.17, 6.574, 6.375], [3.683, 3.306, 8.554], [4.172, 9.455, 9.171], [6.586, 8.618, 10.574], [8.791, 2.378, 13.334], [9.186, 8.341, 11.256], [3.017, 3.209, 10.031], [4.541, 7.151, 10.413], [0.199, 6.823, 6.126], [8.494, 9.266, 6.697], [4.538, 7.1, 5.647], [6.724, 8.22, 5.126], [3.644, 1.79, 10.643], [9.323, 4.457, 14.865], [7.877, 6.436, 6.76], [0.592, 8.653, 8.691], [1.457, 3.143, 10.154], [10.077, 9.801, 9.175], [9.011, 0.417, 9.675], [0.157, 7.616, 11.514], [7.49, 9.239, 14.149], [7.638, 0.006, 8.936], [7.677, 7.831, 11.511], [4.013, 8.374, 16.607], [3.407, 5.007, 6.627], [8.854, 4.558, 8.555], [0.214, 6.095, 11.888], [5.357, 8.448, 6.064], [5.799, 4.772, 11.031], [4.016, 9.436, 6.406], [3.936, 1.372, 13.268], [8.147, 7.855, 5.915], [7.968, 3.675, 6.296], [6.979, 1.038, 6.588], [7.304, 10.127, 7.409], [3.605, 0.708, 11.917], [4.787, 5.577, 10.071], [-0.022, 0.451, 13.442], [4.506, 4.257, 7.543], [0.11, 7.644, 7.528], [5.345, 5.358, 8.456], [8.902, 8.971, 14.867], [3.329, 9.028, 7.855], [9.567, 7.525, 5.147], [6.842, 2.643, 6.924], [8.143, 3.626, 10.814], [6.079, 9.33, 14.893], [4.464, 9.768, 11.624], [9.026, 0.873, 12.855], [3.421, 4.774, 10.504], [3.284, 6.602, 13.952], [7.793, 6.265, 11.115], [8.141, 3.553, 14.26], [0.835, 8.484, 12.711], [2.045, 0.113, 11.947], [9.296, 3.764, 22.348], [2.263, 9.548, 16.853], [7.457, 8.141, 16.756], [9.294, 10.454, 20.822], [4.044, 9.336, 20.535], [5.69, 5.465, 18.544], [3.985, 6.999, 18.23], [4.044, 6.614, 20.336], [4.045, 4.084, 20.526], [5.792, 3.765, 22.345], [3.766, 5.749, 16.595], [7.544, 9.339, 20.53], [4.09, 1.642, 18.196], [5.794, 5.203, 20.816], [9.297, 6.57, 22.288], [9.292, 1.321, 22.299], [7.592, 10.708, 16.714], [0.543, 9.334, 20.531], [9.368, 5.473, 18.669], [2.313, 5.505, 18.697], [0.543, 7.862, 21.92], [2.283, 0.224, 18.586], [2.277, 4.192, 17.076], [7.545, 4.089, 20.534], [2.103, 9.813, 14.61], [0.624, 5.594, 16.718], [7.618, 5.379, 16.793], [5.784, 9.433, 16.963], [4.052, 1.363, 20.338], [7.544, 6.617, 20.333], [2.291, 9.01, 22.35], [2.28, 8.096, 18.425], [9.305, 7.991, 18.402], [0.59, 8.266, 16.58], [5.835, 4.288, 16.835], [0.544, 2.615, 21.924], [7.525, 6.84, 18.247], [4.044, 7.863, 21.922], [2.586, 4.258, 14.898], [7.706, 0.058, 13.228], [9.296, 5.201, 20.816], [2.295, 6.568, 22.292], [0.549, 6.611, 20.334], [9.292, 9.012, 22.347], [2.294, 10.448, 20.822], [9.296, 9.372, 16.872], [5.793, 6.571, 22.291], [5.794, 9.012, 22.348], [7.545, 1.369, 20.339], [0.526, 1.588, 18.177], [0.546, 4.082, 20.53], [0.48, 0.299, 16.66], [2.295, 3.762, 22.347], [2.295, 5.2, 20.817], [7.543, 7.867, 21.918], [4.046, 2.617, 21.921], [2.297, 1.32, 22.291], [7.594, 1.422, 18.261], [0.54, 1.362, 20.341], [4.072, 0.394, 16.655], [5.283, 4.903, 14.871], [5.794, 10.454, 20.823], [9.509, 4.36, 16.902], [9.34, 10.698, 18.686], [5.735, 8.009, 18.498], [7.545, 2.616, 21.925], [4.074, 3.165, 16.802], [0.642, 3.028, 16.636], [5.799, 1.322, 22.299], [2.292, 2.714, 18.498], [5.781, 0.225, 18.676], [0.572, 6.949, 18.236], [0.821, 6.884, 14.682], [5.04, 2.21, 14.862], [9.13, 2.717, 18.051], [1.268, 0.985, 9.974], [4.087, 8.692, 14.094], [6.071, 2.713, 18.095], [1.549, 2.062, 14.725], [0.312, 5.006, 9.959], [2.137, 5.116, 12.605], [7.154, 3.087, 15.455], [7.258, 7.964, 13.064], [7.202, 6.354, 14.737]]}, "run_times": ["melt and quench of 2 cells with the learned potential PET-MAD, 64 runs (156 atoms): 2,113 to 5,849 s each on 4 vCPUs (AMD EPYC, Intel Xeon).", "r²SCAN relaxation, 127 runs (156 atoms): 108 to 734 s each on 16 vCPUs (AMD EPYC, Intel Xeon).", "HSE06 single point, 4 runs (156 atoms): 373 to 751 s each on 16 vCPUs (AMD EPYC, Intel Xeon)."]}